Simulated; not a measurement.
{"formula": "Dy5Tc2O12", "space_group": "C2/m", "property": "relaxed structure and formation energy", "method": {"name": "r²SCAN", "program": "our DFT code", "known_error": "On compounds of trivalent lanthanides with 4f in the core in our tests, it missed measured volumes by 1.5% and five formation enthalpies by 0.1 eV per atom on average. Its competing phases and elements may have used any of our builds. Put on one zero, their energies agreed within 0.13 meV per atom in nine of ten, but about one magnetic run in fifty ended in another state."}, "notes": ["A learned potential took the relaxation's first steps, and DFT finished it. No distortion of lower symmetry was looked for, except any that an order of spins or orbitals brings, so the crystal may be unstable against one.", "The hull is built from a list of measured and predicted phases of these elements, in the same method. Most of those were relaxed by a learned potential and then loosely by DFT, which in a few left the potential's cell as it was.", "The density takes Tc's mass number as 98.", "A label such as Dy1 counts that element's sites, in the structure's order.", "The formation energy is relative to hcp Dy (taken without spin, though weak 5d moments would lower that metal by about 20 meV per atom in r²SCAN with 4f frozen), hcp Tc and O₂ molecules.", "Our list of phases has no other structure of this formula, so none was compared.", "Dy is calculated as trivalent, with its 4f electrons held in the core, so their moment and levels are left out. Its PAW file is pslibrary's, regenerated with an added f projector that was set by agreement with VASP.", "Holding 4f in the core leaves false steps in formation energy from one lanthanide to the next. In our tests against measurement, and relative to La₂O₃, the sesquioxides in plain r²SCAN are bound too weakly by 0.4 eV for each Pr, 0.25 for Nd and 0.1 for Sm, and too strongly by up to 0.1 for Tb to Er and 0.2 for Tm. Gd's and Lu's, with 4f in the valence, are 0.15 and 0.2 too weak on that scale. The steps are smaller in alloys. The energy above the hull mostly cancels these steps. A frozen 4f shell overstates the lanthanides' contraction. In our r²SCAN tests against measured cells, insulators' volumes were typically 2% too large with Pr or Nd and 1 to 2% too small with Dy to Tm, against 0.5% too large with Y, La or Lu.", "Technetium has no stable isotope, so this crystal is radioactive.", "Its gap is called direct or indirect in the zone of the magnetic cell, which is twice as large as the crystal's primitive cell and folds its bands.", "r²SCAN can choose the wrong magnetic order, or give one to a crystal that really has none."], "caution": "Some of these results are doubtful; see the notes after them.", "structure": {"cell": {"a": 12.334, "b": 5.659, "c": 7.429, "beta": 107.8}, "sites": [["Dy", "2a", 0, 0, 0], ["Dy", "4i", 0.3038, 0, 0.1418], ["Dy", "4i", 0.3132, 0, 0.6728], ["Tc", "4h", 0, 0.2213, 0.5], ["O", "4i", 0.0004, 0, 0.2983], ["O", "4i", 0.4989, 0, 0.3225], ["O", "8j", 0.154, 0.2518, 0.0743], ["O", "8j", 0.1643, 0.2525, 0.5832]], "relaxed_in": "r²SCAN", "before_relaxation": {"source": "a calculated one from the Open Quantum Materials Database", "space_group": "C2/m", "cell": {"a": 12.353, "b": 5.619, "c": 7.48, "beta": 107.92}, "sites": [["Dy", "2a", 0, 0, 0], ["Dy", "4i", 0.3046, 0, 0.1424], ["Dy", "4i", 0.3157, 0, 0.6754], ["Tc", "4h", 0, 0.2144, 0.5], ["O", "4i", 0.0007, 0, 0.2945], ["O", "4i", 0.4985, 0, 0.3209], ["O", "8j", 0.154, 0.252, 0.074], ["O", "8j", 0.1651, 0.2509, 0.5837]]}}, "values": {"formation_energy_eV_per_atom": -3.209, "energy_above_hull_meV_per_atom": 0, "band_gap_eV": 0.16, "gap_is_direct": false, "least_direct_gap_eV": 0.21, "density_g_per_cm3": 8.07, "volume_Å3_per_atom": 12.99, "magnetic_order_without_4f_moments": "antiferromagnetic", "kind_of_order_is_decided_in_this_method": true, "net_moment_without_4f_moments_μB_per_formula_unit": 0.0, "dimensions_of_bonding": 3, "is_polar": false, "nearest_neighbours_Å": {"Tc–O": 1.94, "Dy–O": 2.21}, "neighbours": {"Dy1": "6 O (2 at 2.21 and 4 at 2.30 Å) [DyO₆ octahedron, angles 76 to 104°]", "Dy2 and Dy3": "7 O at 2.26 to 2.45 Å", "Tc": "6 O (2 at 1.94, 2 at 1.95 and 2 at 2.05 Å) and 1 Tc at 2.51 Å [TcO₆ octahedron, angles 80 to 100°]", "O1": "2 Tc at 1.95 Å (80° apart) and 1 Dy at 2.21 Å", "O2": "2 Tc at 2.05 Å (100° apart) and 2 Dy at 2.31 and 2.37 Å", "O3": "4 Dy at 2.27 to 2.31 Å", "O4": "1 Tc at 1.94 Å and 3 Dy (1 at 2.26, 1 at 2.41 and 1 at 2.45 Å)"}, "shortest_distances_of_other_pairs_Å": {"Dy–Tc": 3.35, "Dy–Dy": 3.52}, "lowest_mixture_of_other_formulas": [{"formula": "Dy2Tc2O7", "space_group": "Fd-3m", "share_of_atoms": 0.463, "formation_energy_eV_per_atom": -2.768, "structure_is_from": "the Materials Project"}, {"formula": "Dy2O3", "space_group": "Ia-3", "share_of_atoms": 0.421, "formation_energy_eV_per_atom": -3.911, "structure_is_from": "the Materials Project"}, {"formula": "DyTc2O8", "space_group": "Fm-3m", "share_of_atoms": 0.116, "formation_energy_eV_per_atom": -2.045, "structure_is_from": "OQMD"}], "energy_above_that_mixture_meV_per_atom": -44}, "notes_on_the_results": {"notes": ["Through its 6 O, Dy1 shares edges with 2 Dy, and corners with 8 Dy (Dy–O–Dy 120 to 124°) and 4 Tc. Through its 7 O, Dy2 shares edges with 7 Dy and 2 Tc, and corners with 3 Dy. Through its 7 O, Dy3 shares edges with 6 Dy and 2 Tc, and corners with 3 Dy and 2 Tc. Through its 6 O, Tc shares edges with 4 Dy and 2 Tc, and corners with 4 Dy.", "The relaxed crystal is itself among the listed phases, one from OQMD.", "Without a U, the gap in r²SCAN of a compound with moments on an open d shell can be several times too narrow."]}, "run_times": {"relaxation_and_ground_state": ["The learned potential PET-OMat, first guess at the structure, which DFT may not use (19 atoms): 10 s on 4 vCPUs (AMD EPYC).", "Our DFT code, r²SCAN single point, 3 runs (19 atoms): from 16 s (120 k-points, light settings) to 31 s (36 k-points, spin-polarised) on 4 vCPUs (Intel Xeon), summing to 75 s.", "Our DFT code, r²SCAN single point, 20 runs (spin-polarised): from 7 s (19 atoms, 120 k-points, light settings) to 98 s (38 atoms, 90 k-points) on 16 vCPUs, summing to 11 min.", "Our DFT code, r²SCAN relaxation, 13 runs (spin-polarised): from 28 s (38 atoms, 50 k-points, 2 steps) to 2.2 min (38 atoms, 108 k-points, 7 steps) on 16 vCPUs, summing to 14 min.", "Our DFT code, r²SCAN single point with band energies, 2 runs (38 atoms, 90 k-points, spin-polarised): 79 s (bands at 14 k-points) and 2.1 min (bands at 134 k-points) on 16 vCPUs (Intel Xeon).", "Together these used 7.6 vCPU-hours."]}}